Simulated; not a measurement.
{"material": "amorphous SiO₂/largely crystalline HfO₂ with an oxide layer of 50% Ba and 50% La, at 3.6×10¹⁴ cations/cm²", "family": "thinner and thicker dipole layers between amorphous silica and largely crystalline hafnia", "design": {"dopant": "La", "codopant": "Ba", "share": 50, "cations": 4}, "added_cations_1e14_per_cm2": {"Ba": 1.81, "La": 1.81}, "method": "Learned potentials made this structure. NEP89 quenched the two films, and PET-MAD relaxed them, and then, with every mass set to 25 u, melted the middle of the stack at 5000 K, held it at 3200 K for 4.5 ps, cooled it to 1400 K in 9 ps and then to 100 K, and relaxed it. r²SCAN at 500 eV (PAW, Γ point, dipole correction) then relaxed it for up to 12 steps, towards 0.12 eV/Å. Atoms tagged 0 stayed where the potentials put them, and those tagged 2 moved as one body. The undoped stacks' and crystalline oxides' values were calculated beforehand in the DFT code, with the same PAW files. A threshold shift is the vacuum step of a blank, which is the same stack with a layer of HfO₂, less this stack's. The blank's layer has as many cations as this one. What HSE06 adds to the blank is taken from a blank with eight. No cell was tested for whether bonds still join the silica to the hafnia.", "check_against_measurements": "At this dose the method failed its check. With La, Al and Y, mean shifts from the blank were 0.165 V off, where predicting no shift gives 0.166, though the three came out in the measured order. From the stack with no layer, which wasn't the check's zero, they were 0.05 V off. The measured values were interpolated or scaled from other doses, and the other elements and quantities are unchecked at this one. No measured shift was compared for Ba. Measured with La alone, in other stacks: −55 mV for each 10¹⁴/cm² (Suarez-Segovia et al., IEEE Electron Device Letters), and −0.35 V from a cap of unknown dose (Sato et al., VLSI Symposium 2008).", "limits": "There is no silicon channel, gate metal or fixed charge, and the layer was put at the interface by hand. The potentials have no explicit long-range electrostatics. PET-MAD's energies favour large dipoles more than r²SCAN's do, so it probably exaggerates differences between layers. The slab's free faces can set its gap. The melt's height is fixed by an assumed volume for each oxide, which the added thickness mostly repeats.", "note": "This is one small glass. Its step scatters from glass to glass by 0.6 to 1.2 V, depending on the layer, so only the mean of many is a prediction. A state's shares are as the DFT code divides it among the atoms, and another division would give other shares.", "zero_of_the_shifts": "The blank only adds HfO₂ to HfO₂, which should shift nothing, yet its vacuum step lies 0.21 ± 0.05 V from that of the stack with no layer, for an unknown cause. So the zero of these shifts is unsure by about that much, and those from the blank were mostly more negative than the measured ones.", "threshold_shift_of_all_cells_V": {"mean": -0.642, "standard_error": 0.069, "cells": 128, "mean_from_the_stack_with_no_layer": -0.429}, "r2SCAN": {"vacuum_step_hafnia_less_silica_eV": -0.762, "slab_gap_eV": 4.367, "highest_filled_state_shares": {"Si": 0.0, "O": 0.95, "Hf": 0.05, "Ba": 0.0, "La": 0.0}, "lowest_empty_state_shares": {"Si": 0.02, "O": 0.58, "Hf": 0.34, "Ba": 0.03, "La": 0.03}, "threshold_shift_V": -0.769, "largest_force_left_eV_per_angstrom": 0.119, "dopants": {"Ba": {"effective_coordination_number": 6.85, "oxygen_bond_angstrom": 2.781, "share_of_its_oxygens_on_Si": 0.21, "share_of_its_oxygens_on_Hf": 0.86}, "La": {"effective_coordination_number": 6.05, "oxygen_bond_angstrom": 2.47, "share_of_its_oxygens_on_Si": 0.17, "share_of_its_oxygens_on_Hf": 1.0}}, "Si_O_Si_bridges": 45, "oxygens_on_one_Si": 7, "O_O_bonds": 0}, "structure_from_the_learned_potentials": {"cell_angstrom": [10.5, 10.5, 28.0], "elements": "Si O O Si O O O O O O O O O O Si O O O O Si O Si O Si O O O Si O O Si O Si Si O O O O O Si O O Si Si Si Si Si O O O O O O Si Si O O O Si Si Si Si O O O O O O Si Si O O O O Hf O O Hf Hf O O Hf O O O O O Hf Hf O O Hf Hf O O Hf O O O O O Hf O O O Hf Hf Hf O O Hf O O O Hf O O O O O O O O Hf O Hf Hf Hf Hf O O O O O O O O Hf Hf Hf Hf O O O O O Ba Ba O La La O O", "tags": "100111110011010010000000101011011001100100010100000110010011110011111001221221222221111112221121211121212221121212221122112211212111221212221111111111111", "positions_angstrom": [[5.013, 4.826, 9.906], [6.033, 1.217, 6.516], [3.886, 8.082, 8.832], [2.968, 3.328, 11.187], [2.304, 0.244, 13.151], [1.036, 6.42, 12.168], [9.165, 0.653, 10.48], [6.059, 3.592, 10.196], [4.447, 2.524, 8.243], [1.002, 2.716, 5.479], [5.79, 0.882, 16.467], [8.054, 2.699, 11.631], [8.086, 0.843, 8.202], [1.745, 7.756, 10.084], [3.244, 1.565, 8.772], [6.092, 9.52, 8.048], [1.502, 3.758, 11.73], [9.304, 9.105, 8.251], [6.905, 5.936, 6.245], [1.547, 9.244, 6.083], [5.449, 5.414, 8.495], [9.769, 4.477, 8.712], [0.288, 3.91, 7.612], [2.596, 6.413, 6.206], [6.199, 2.807, 14.273], [10.462, 9.365, 5.804], [8.392, 1.648, 13.72], [6.982, 0.121, 7.218], [2.618, 5.063, 14.317], [3.472, 4.423, 10.071], [2.14, 1.703, 6.094], [7.788, 5.311, 10.966], [6.644, 6.167, 11.781], [4.805, 9.402, 9.019], [7.857, 9.764, 6.15], [8.667, 3.396, 9.249], [2.95, 8.3, 12.648], [8.753, 5.523, 8.022], [1.642, 5.239, 5.608], [3.45, 9.62, 13.606], [5.622, 3.816, 6.343], [9.032, 7.354, 6.187], [8.516, 5.862, 6.458], [8.744, 1.182, 12.035], [4.952, 2.414, 6.692], [0.724, 10.324, 12.889], [9.152, 8.893, 6.616], [4.192, 6.049, 6.186], [2.104, 0.169, 5.542], [2.278, 7.878, 5.501], [9.487, 4.816, 5.597], [2.862, 1.943, 10.3], [0.599, 9.094, 11.858], [5.515, 5.344, 6.859], [2.284, 7.912, 8.583], [5.326, 9.473, 10.59], [2.138, 6.531, 7.761], [2.01, 1.713, 7.73], [8.661, 10.207, 9.286], [1.649, 7.867, 11.692], [0.384, 4.949, 11.684], [7.649, 3.735, 10.434], [3.814, 0.082, 8.61], [1.738, 9.137, 7.686], [10.475, 5.041, 10.086], [7.784, 9.098, 10.103], [5.261, 6.032, 10.978], [4.966, 10.213, 13.447], [6.772, 9.239, 11.325], [0.465, 4.179, 6.022], [3.65, 2.209, 5.744], [6.85, 7.774, 12.128], [7.033, 9.807, 22.454], [1.785, 2.796, 22.472], [1.44, 7.994, 18.323], [1.785, 9.801, 22.46], [4.228, 6.293, 22.521], [7.002, 8.142, 18.334], [5.658, 2.796, 20.98], [9.472, 2.8, 22.518], [7.032, 2.804, 22.448], [0.412, 9.802, 20.988], [9.474, 6.303, 22.512], [0.492, 6.244, 18.905], [0.476, 8.246, 16.646], [10.381, 0.77, 16.41], [5.806, 2.578, 18.665], [4.28, 9.75, 16.959], [6.545, 0.721, 14.313], [1.785, 6.303, 22.47], [4.229, 2.791, 22.516], [0.414, 2.803, 20.997], [4.369, 6.367, 17.332], [10.394, 1.14, 12.443], [9.798, 4.551, 20.702], [6.979, 0.919, 18.293], [1.821, 8.049, 20.508], [0.533, 9.773, 18.899], [5.711, 9.831, 18.791], [3.727, 2.779, 15.407], [7.069, 8.051, 20.503], [1.588, 4.618, 18.212], [9.796, 8.052, 20.696], [2.333, 6.341, 17.173], [1.824, 4.554, 20.515], [8.327, 8.052, 22.085], [3.077, 1.044, 22.093], [10.351, 1.086, 18.282], [5.726, 6.43, 18.818], [7.071, 4.559, 20.499], [4.312, 2.475, 17.267], [4.228, 9.794, 22.518], [0.661, 2.849, 18.834], [9.474, 9.802, 22.511], [8.324, 1.051, 22.082], [7.068, 1.052, 20.496], [5.626, 8.073, 16.736], [8.315, 4.7, 15.315], [9.797, 1.054, 20.698], [4.541, 1.044, 20.697], [3.39, 8.37, 18.036], [7.374, 0.016, 12.245], [4.546, 4.548, 20.705], [3.077, 8.043, 22.094], [8.596, 2.013, 18.229], [4.361, 4.228, 14.232], [8.324, 4.551, 22.085], [9.524, 9.394, 15.799], [5.659, 9.797, 20.986], [5.163, 5.493, 15.754], [9.32, 7.602, 14.738], [0.167, 9.876, 14.301], [1.821, 1.056, 20.508], [4.545, 8.045, 20.703], [9.82, 4.547, 12.852], [7.034, 6.302, 22.464], [3.254, 0.885, 17.543], [0.415, 6.302, 20.993], [5.664, 6.298, 20.991], [3.08, 4.544, 22.098], [7.926, 3.75, 13.727], [8.127, 7.04, 17.242], [0.561, 4.376, 16.555], [3.573, 4.252, 17.922], [6.541, 5.36, 13.203], [3.971, 3.315, 12.432], [8.406, 4.589, 18.051], [1.153, 2.509, 14.695], [3.377, 9.293, 15.203], [7.22, 7.012, 15.059], [0.736, 6.286, 15.141], [7.594, 9.747, 15.096], [8.254, 9.8, 17.861]]}, "structure_after_r2SCAN": {"cell_angstrom": [10.5, 10.5, 28.0], "elements": "Si O O Si O O O O O O O O O O Si O O O O Si O Si O Si O O O Si O O Si O Si Si O O O O O Si O O Si Si Si Si Si O O O O O O Si Si O O O Si Si Si Si O O O O O O Si Si O O O O Hf O O Hf Hf O O Hf O O O O O Hf Hf O O Hf Hf O O Hf O O O O O Hf O O O Hf Hf Hf O O Hf O O O Hf O O O O O O O O Hf O Hf Hf Hf Hf O O O O O O O O Hf Hf Hf Hf O O O O O Ba Ba O La La O O", "tags": "100111110011010010000000101011011001100100010100000110010011110011111001221221222221111112221121211121212221121212221122112211212111221212221111111111111", "positions_angstrom": [[4.987, 4.769, 9.877], [6.033, 1.217, 6.516], [3.886, 8.082, 8.832], [2.902, 3.293, 11.131], [2.124, 0.098, 13.178], [0.976, 6.335, 12.16], [9.084, 0.621, 10.501], [6.042, 3.536, 10.15], [4.447, 2.524, 8.243], [1.002, 2.716, 5.479], [5.504, 0.58, 16.427], [7.972, 2.636, 11.631], [8.086, 0.843, 8.202], [1.707, 7.679, 10.047], [3.244, 1.565, 8.772], [6.092, 9.52, 8.048], [1.423, 3.68, 11.632], [9.304, 9.105, 8.251], [6.905, 5.936, 6.245], [1.547, 9.244, 6.083], [5.449, 5.414, 8.495], [9.769, 4.477, 8.712], [0.288, 3.91, 7.612], [2.596, 6.413, 6.206], [6.032, 2.684, 14.355], [10.462, 9.365, 5.804], [8.218, 1.538, 13.728], [6.982, 0.121, 7.218], [2.193, 4.601, 14.361], [3.44, 4.372, 10.016], [2.14, 1.703, 6.094], [7.764, 5.262, 10.907], [6.621, 6.092, 11.737], [4.805, 9.402, 9.019], [7.857, 9.764, 6.15], [8.686, 3.364, 9.247], [2.876, 8.22, 12.554], [8.753, 5.523, 8.022], [1.642, 5.239, 5.608], [3.304, 9.498, 13.561], [5.622, 3.816, 6.343], [9.032, 7.354, 6.187], [8.516, 5.862, 6.458], [8.617, 1.088, 12.062], [4.952, 2.414, 6.692], [0.565, 10.137, 12.876], [9.152, 8.893, 6.616], [4.192, 6.049, 6.186], [2.104, 0.169, 5.542], [2.278, 7.878, 5.501], [9.487, 4.816, 5.597], [2.831, 1.889, 10.291], [0.496, 8.982, 11.76], [5.515, 5.344, 6.859], [2.284, 7.912, 8.583], [5.31, 9.448, 10.58], [2.138, 6.531, 7.761], [2.01, 1.713, 7.73], [8.632, 10.185, 9.286], [1.568, 7.769, 11.644], [0.324, 4.877, 11.676], [7.632, 3.682, 10.41], [3.814, 0.082, 8.61], [1.738, 9.137, 7.686], [10.434, 5.056, 10.082], [7.772, 9.044, 10.08], [5.223, 5.96, 10.963], [4.796, 10.131, 13.406], [6.745, 9.156, 11.295], [0.465, 4.179, 6.022], [3.65, 2.209, 5.744], [6.805, 7.694, 12.085], [6.657, 9.371, 22.391], [1.409, 2.36, 22.409], [1.056, 7.566, 18.25], [1.409, 9.364, 22.397], [3.852, 5.856, 22.458], [6.658, 7.759, 18.298], [5.281, 2.36, 20.917], [9.096, 2.363, 22.455], [6.656, 2.367, 22.385], [0.036, 9.365, 20.925], [9.098, 5.867, 22.449], [0.094, 5.817, 18.842], [0.098, 7.817, 16.571], [10.13, 0.387, 16.403], [5.46, 2.185, 18.654], [3.968, 9.41, 16.957], [6.34, 0.571, 14.334], [1.409, 5.867, 22.407], [3.852, 2.354, 22.453], [0.038, 2.366, 20.934], [3.997, 6.039, 17.265], [10.247, 0.983, 12.508], [9.421, 4.114, 20.639], [6.654, 0.543, 18.269], [1.445, 7.612, 20.445], [0.159, 9.33, 18.839], [5.342, 9.439, 18.729], [3.474, 2.352, 15.325], [6.693, 7.614, 20.44], [1.259, 4.212, 18.194], [9.42, 7.616, 20.633], [1.966, 5.928, 17.174], [1.448, 4.117, 20.452], [7.951, 7.615, 22.022], [2.701, 0.607, 22.03], [9.999, 0.668, 18.267], [5.336, 6.035, 18.745], [6.695, 4.122, 20.436], [4.018, 2.102, 17.222], [3.852, 9.357, 22.455], [0.31, 2.422, 18.796], [9.098, 9.365, 22.448], [7.948, 0.615, 22.019], [6.692, 0.615, 20.433], [5.298, 7.741, 16.698], [8.259, 4.561, 15.257], [9.42, 0.618, 20.635], [4.165, 0.608, 20.634], [3.004, 7.997, 17.908], [7.282, -0.082, 12.241], [4.17, 4.111, 20.642], [2.701, 7.606, 22.031], [8.254, 1.634, 18.104], [3.985, 3.913, 14.273], [7.948, 4.114, 22.022], [9.282, 9.083, 15.688], [5.282, 9.36, 20.923], [4.814, 5.251, 15.638], [8.956, 7.365, 14.614], [-0.026, 9.573, 14.221], [1.445, 0.619, 20.445], [4.168, 7.608, 20.64], [9.747, 4.468, 12.828], [6.658, 5.866, 22.401], [2.948, 0.544, 17.528], [0.039, 5.865, 20.93], [5.287, 5.861, 20.928], [2.704, 4.108, 22.035], [7.724, 3.602, 13.715], [7.764, 6.664, 17.19], [0.183, 3.937, 16.59], [3.243, 3.87, 17.821], [6.527, 5.258, 13.133], [3.916, 3.273, 12.361], [8.11, 4.221, 18.007], [0.848, 2.165, 14.784], [3.223, 9.069, 15.123], [6.852, 6.824, 15.014], [0.168, 5.803, 15.093], [7.359, 9.563, 15.07], [7.903, 9.41, 17.883]]}, "run_times": ["melt and quench of 2 cells with the learned potential PET-MAD, 64 runs (153 atoms): 1,863 to 4,908 s each on 4 vCPUs (AMD EPYC, Intel Xeon).", "r²SCAN relaxation, 128 runs (153 atoms): 119 to 816 s each on 16 vCPUs (AMD EPYC, Intel Xeon).", "HSE06 single point, 4 runs (153 atoms): 329 to 444 s each on 16 vCPUs (AMD EPYC)."]}